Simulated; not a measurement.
{"formula": "Cs2LiScBr6", "space_group": "R-3m", "property": "relaxed structure and formation energy", "method": {"name": "r²SCAN+rVV10", "program": "dft"}, "notes": ["A learned potential took the relaxation's first steps, and DFT finished it. No distortion of lower symmetry was looked for, except any that an order of spins or orbitals brings, so the crystal may be unstable against one.", "The hull is built from a list of measured and predicted phases of these elements, in the same method. Most of those were relaxed by a learned potential and then loosely by DFT, which in a few left the potential's cell as it was.", "In our tests the cohesive energies of 22 transition metals missed by 0.4 eV per atom on average, and a compound carries its elements' errors in proportion.", "A label such as Cs1 counts that element's sites, in the structure's order.", "The formation energy is relative to bcc Cs, bcc Li, hcp Sc (ferromagnetic in r²SCAN+rVV10, unlike the real metal; the moments lower that metal by about 40 meV per Sc atom) and solid Br₂.", "The gap of a halide in r²SCAN+rVV10 is typically 25 to 35% too narrow, by our tests."], "structure": {"cell": {"a": 7.585, "c": 37.823}, "sites": [["Cs", "6c", 0, 0, 0.1256], ["Cs", "6c", 0, 0, 0.2915], ["Li", "3a", 0, 0, 0], ["Li", "3b", 0, 0, 0.5], ["Sc", "6c", 0, 0, 0.4145], ["Br", "18h", 0.162, 0.838, 0.4564], ["Br", "18h", 0.1652, 0.8348, 0.625]], "relaxed_in": "r²SCAN+rVV10", "before_relaxation": {"source": "a calculated one from the Alexandria database", "space_group": "R-3m", "cell": {"a": 7.797, "c": 38.752}, "sites": [["Cs", "6c", 0, 0, 0.1243], ["Cs", "6c", 0, 0, 0.2912], ["Li", "3a", 0, 0, 0], ["Li", "3b", 0, 0, 0.5], ["Sc", "6c", 0, 0, 0.414], ["Br", "18h", 0.1579, 0.8421, 0.4555], ["Br", "18h", 0.1632, 0.8368, 0.625]]}}, "values": {"formation_energy_eV_per_atom": -2.026, "energy_above_hull_meV_per_atom": 0, "cohesive_energy_eV_per_atom": 3.65, "band_gap_eV": 3.45, "gap_is_direct": true, "least_direct_gap_eV": 3.45, "density_g_per_cm3": 4.21, "volume_Å3_per_atom": 31.41, "magnetic_order": "none", "dimensions_of_bonding": 3, "is_polar": false, "nearest_neighbours_Å": {"Sc–Br": 2.63, "Li–Br": 2.69, "Cs–Br": 3.79}, "neighbours": {"Cs1": "12 Br (6 at 3.79, 3 at 3.87 and 3 at 3.92 Å) [CsBr₁₂ anticuboctahedron]", "Cs2": "12 Br (6 at 3.79, 3 at 3.81 and 3 at 3.83 Å) [CsBr₁₂ cuboctahedron]", "Li1 and Li2": "6 Br at 2.69 to 2.71 Å [LiBr₆ octahedron, angles 86 to 94°]", "Sc": "6 Br (3 at 2.63 and 3 at 2.65 Å) [ScBr₆ octahedron]", "Br1 and Br2": "1 Sc at 2.63 to 2.65 Å, 1 Li at 2.69 to 2.71 Å and 4 Cs at 3.79 to 3.92 Å"}, "shortest_distances_of_other_pairs_Å": {"Li–Sc": 3.24}, "lowest_mixture_of_other_formulas": [{"formula": "Cs3Sc2Br9", "space_group": "P6_3/mmc", "share_of_atoms": 0.7, "formation_energy_eV_per_atom": -2.08, "structure_is_from": "the Materials Project"}, {"formula": "Cs3Li2Br5", "space_group": "Imm2", "share_of_atoms": 0.167, "formation_energy_eV_per_atom": -1.931, "structure_is_from": "the Materials Project"}, {"formula": "LiBr", "space_group": "Fm-3m", "share_of_atoms": 0.133, "formation_energy_eV_per_atom": -1.736, "structure_is_from": "the Materials Project"}], "energy_above_that_mixture_meV_per_atom": -17}, "notes_on_the_results": {"notes": ["Through its 6 Br, Li1 shares corners with 6 Sc. Through its 6 Br, Li2 shares faces with 2 Sc. Through its 6 Br, Sc shares a face with 1 Li, and corners with 3 Li. That count leaves out Cs.", "Another structure of this formula, one built by analogy with a form of Cs₂LiScCl₆, in space group R-3m too, lies 1 meV per atom below the crystal, which counts as a tie, and has nearly the same volume.", "No moments survive from a start with parallel spins.", "The band gap is direct, at Γ."], "on_the_method": {"known_error": "On compounds with a large volume per atom in our tests, it missed measured formation enthalpies by 0.06 eV per atom and volumes by 1.7% on average. Its competing phases and elements may have used any of our builds. Put on one zero, their energies agreed within 0.13 meV per atom in nine of ten, but about one magnetic run in fifty ended in another state."}}, "run_times": {"relaxation_and_ground_state": ["The learned potential PET-MAD, first guess at the structure, which DFT may not use (20 atoms): 17 s on 4 vCPUs (AMD EPYC).", "r²SCAN+rVV10 single point, 2 runs (20 atoms): 8 s (64 k-points) and 26 s (25 k-points, spin-polarised) on 16 vCPUs (Intel Xeon).", "r²SCAN+rVV10 relaxation (20 atoms, 25 k-points, 7 steps): 8 s on 16 vCPUs (AMD EPYC).", "r²SCAN+rVV10 single point with band energies (20 atoms, 25 k-points, bands at 26 k-points): 15 s on 16 vCPUs (Intel Xeon).", "r²SCAN+rVV10 single point with band energies (20 atoms, 25 k-points, bands at 3 k-points): 18 s on 4 vCPUs (Intel Xeon).", "Together these used 18 vCPU-minutes."]}}